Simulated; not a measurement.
{"formula": "CaLaPd2As2", "space_group": "P-3m1", "property": "relaxed structure and formation energy", "method": {"name": "r²SCAN", "program": "dft", "known_error": "On compounds other than oxides and halides in our tests, it missed measured formation enthalpies by 0.06 eV per atom and volumes by 1.6% on average. Its competing phases and elements may have used any of our builds. Put on one zero, their energies agreed within 0.13 meV per atom in nine of ten, but about one magnetic run in fifty ended in another state."}, "notes": ["A learned potential took the relaxation's first steps, and DFT finished it. No distortion of lower symmetry was looked for, except any that an order of spins or orbitals brings, so the crystal may be unstable against one.", "The hull is built from a list of measured and predicted phases of these elements, in the same method. Most of those were relaxed by a learned potential and then loosely by DFT, which in a few left the potential's cell as it was.", "In our tests the cohesive energies of 22 transition metals missed by 0.4 eV per atom on average, and a compound carries its elements' errors in proportion.", "The states at the Fermi level are averaged over about 0.1 eV.", "Our list of phases has no other structure of this formula, so none was compared."], "structure": {"cell": {"a": 4.313, "c": 8.145}, "sites": [["Ca", "1a", 0, 0, 0], ["La", "1b", 0, 0, 0.5], ["Pd", "2d", "1/3", "2/3", 0.24], ["As", "2d", "1/3", "2/3", 0.7487]], "relaxed_in": "r²SCAN", "before_relaxation": {"source": "a calculated one from the Alexandria database", "space_group": "P-3m1", "cell": {"a": 4.339, "c": 8.152}, "sites": [["Ca", "1a", 0, 0, 0], ["La", "1b", 0, 0, 0.5], ["Pd", "2d", "1/3", "2/3", 0.2393], ["As", "2d", "1/3", "2/3", 0.745]]}}, "values": {"formation_energy_eV_per_atom": -1.245, "energy_above_hull_meV_per_atom": 0, "cohesive_energy_eV_per_atom": 4.57, "band_gap_eV": 0.0, "states_at_fermi_level_per_eV_per_atom": 0.24, "unenhanced_sommerfeld_coefficient_mJ_per_K2_per_mol_of_atoms": 0.56, "density_g_per_cm3": 6.85, "volume_Å3_per_atom": 21.87, "magnetic_order": "none", "dimensions_of_bonding": 3, "is_polar": false, "nearest_neighbours_Å": {"Pd–As": 2.49, "Ca–Pd": 3.17, "La–As": 3.21}, "neighbours": {"Ca": "6 Pd at 3.17 Å and 6 As at 3.22 Å [CaAs₆ octahedron, angles 84 to 96°]", "La": "6 As at 3.21 Å and 6 Pd at 3.27 Å [LaAs₆ octahedron, angles 84 to 96°]", "Pd": "3 As at 2.49 Å, 3 Ca at 3.17 Å and 3 La at 3.27 Å [PdAs₃ trigonal plane]", "As": "3 Pd at 2.49 Å, 3 La at 3.21 Å and 3 Ca at 3.22 Å"}, "lowest_mixture_of_other_formulas": [{"formula": "CaPdAs", "space_group": "P-6m2", "share_of_atoms": 0.5, "formation_energy_eV_per_atom": -1.058, "structure_is_by_analogy": true}, {"formula": "LaPdAs", "space_group": "P6_3/mmc", "share_of_atoms": 0.5, "formation_energy_eV_per_atom": -1.398, "structure_is_from": "the Materials Project"}], "energy_above_that_mixture_meV_per_atom": -18}, "notes_on_the_results": {"notes": ["Through its 6 As, Ca shares faces with 2 La, edges with 6 Ca and 6 Pd, and corners with 12 La and 6 Pd. Through its 6 As, La shares faces with 2 Ca, edges with 6 La and 6 Pd, and corners with 12 Ca and 6 Pd. Through its 3 As, Pd shares edges with 3 Ca and 3 La, and corners with 3 Ca, 3 La and 6 Pd (Pd–As–Pd 120°).", "The formation energy is relative to fcc Ca, double hcp La, fcc Pd (ferromagnetic in r²SCAN, unlike the real metal; the moments lower that metal by about 10 meV per Pd atom) and black As (not its usual form).", "The relaxed crystal is itself among the listed phases, one from Alexandria.", "No lower state came from starting with parallel spins."]}, "run_times": {"relaxation_and_ground_state": ["The learned potential PET-MAD, first guess at the structure, which DFT may not use (6 atoms): 12 s on 4 vCPUs (AMD EPYC).", "r²SCAN single point, 5 runs (6 atoms): from 7 s (288 k-points, light settings) to 14 s (882 k-points) on 4 vCPUs (AMD EPYC), summing to 51 s.", "r²SCAN relaxation (6 atoms, 375 k-points, 6 steps): 17 s on 4 vCPUs (AMD EPYC).", "r²SCAN single point with band energies (6 atoms, 405 k-points, bands at 208 k-points): 16 s on 4 vCPUs (AMD EPYC).", "Together these used 6.4 vCPU-minutes."]}}